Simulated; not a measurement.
{"formula": "Dy2Ni3B6", "space_group": "Cmmm", "property": "magnetic moments under pressure", "method": {"name": "r²SCAN, from cells of slightly less and more volume with the shape and atoms relaxed, at 0 K", "program": "our DFT code", "known_error": "In our tests of r²SCAN on three strongly magnetic metals, the net moment's fall with pressure was within 12% of the measured one in two of them, but three times too small in YFe₂, and in 29 crystals whose d ln m/d ln V was 1 or more, another meta-GGA found no magnetic order in half, and typically differed by a factor of two in the rest; none of those tests used our PAW files with 4f in the core."}, "notes": ["The remaining notes are on the crystal's structure and ground state.", "Dy is calculated as trivalent, with its 4f electrons held in the core, so their moment and levels are left out. Its PAW file is pslibrary's, regenerated with an added f projector that was set by agreement with VASP."], "caution": "The crystal's structure or ground state is in some doubt; see the notes after the results.", "values": {"log_moment_slope_with_log_volume": 4.62, "hydrostatic_bulk_modulus_GPa": 198}, "structure": {"cell": {"a": 7.694, "b": 8.627, "c": 3.455}, "sites": [["Dy", "4i", 0, 0.2249, 0], ["Ni", "2c", 0.5, 0, 0.5], ["Ni", "4g", 0.2736, 0, 0], ["B", "4h", 0.1133, 0, 0.5], ["B", "8q", 0.2344, 0.3508, 0.5]], "relaxed_in": "r²SCAN", "starting_structure": "a calculated one from the Materials Project"}, "ground_state": {"method": "r²SCAN", "program": "our DFT code", "energy_above_hull_meV_per_atom": 4, "magnetic_order_without_4f_moments": "ferromagnetic", "kind_of_order_is_decided_in_this_method": false}, "notes_on_the_results": {"notes": ["With 2% less and more volume (steps of 0.02 in ln V), and the shape and atoms relaxed, in the same magnetic order, the pressure changes by +4.12 and −3.79 GPa, which is a bulk modulus of 198 GPa. Each 1% of volume changes a by 0.34%, b by 0.29% and c by 0.38%.", "The integral of the spin density's size, which is 0.07 μB per atom, changes by −10.35% when squeezed and by +8.14% when stretched, so d ln m/d ln V is 4.62. The net moment changes by −0.053 and +0.040 μB per formula unit.", "The remaining notes are on the crystal's structure and ground state.", "The magnetic order is undecided, since the lowest states are too close to rank with confidence. DFT often gives a metal weak moments, outside its 4f shells, that the real one lacks, so this one's may not be real."]}, "run_times": {"this_property": ["Our DFT code, r²SCAN relaxation in a fixed cell, 6 runs (11 atoms, 784 k-points, spin-polarised): from 23 s (1 step) to 38 s (4 steps) on 16 vCPUs (AMD EPYC), summing to 3.0 min."]}}